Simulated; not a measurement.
{"formula": "Cu3In2GaSe6", "space_group": "C2", "property": "point defect", "of": {"defect": "In on Cu's site", "site": ["Cu", "2b", 0, 0.2508, 0.5]}, "method": {"name": "HSE06 supercell at one k-point, with the atoms held where r²SCAN left them after a search in PBEsol, and corrected for its size", "program": "VASP 6.6.1, with our DFT code for the band gap and the permittivities, and pydefect 0.10.1 for the correction"}, "notes": ["A shallow level's depth isn't the hybrid's own, since the model takes its mass and permittivity from the study in r²SCAN.", "The remaining notes are on the crystal's structure and ground state.", "r²SCAN puts Cu's and Ag's filled d levels too high, so such a compound's gap is typically 0.6 to 1.1 eV too narrow, and can close."], "caution": "Some of these results are doubtful; see the notes after them.", "structure": {"cell": {"a": 8.107, "b": 11.491, "c": 12.828, "beta": 108.41}, "sites": [["Cu", "2a", 0, 0, 0], ["Cu", "2b", 0, 0.2508, 0.5], ["Cu", "4c", 0.1661, 0.502, 0.3288], ["Cu", "4c", 0.1717, 0.7517, 0.8412], ["In", "2a", 0, 0.501, 0], ["In", "2b", 0, 0.7516, 0.5], ["In", "4c", 0.1656, 1.0014, 0.3295], ["Ga", "4c", 0.1659, 0.2509, 0.8318], ["Se", "4c", 0.0745, 0.6287, 0.6802], ["Se", "4c", 0.0765, 0.8686, 0.1552], ["Se", "4c", 0.089, 0.3692, 0.1752], ["Se", "4c", 0.0968, 0.1321, 0.6652], ["Se", "4c", 0.2306, 0.3798, 0.4897], ["Se", "4c", 0.2326, 0.1303, -0.0034]], "relaxed_in": "r²SCAN", "starting_structure": "a calculated one from the Materials Project"}, "values": {"host_band_gap_eV": 0.95, "stable_charges": [2, 1, 0], "further_charges_may_be_stable": true, "transition_levels": [{"charges": "+2/+1", "above_valence_band_eV": 0.92, "below_conduction_band_eV": 0.03, "kind": "shallow donor"}, {"charges": "+1/0", "above_valence_band_eV": 0.95, "below_conduction_band_eV": 0.0, "kind": "shallow donor"}]}, "ground_state": {"method": "r²SCAN", "program": "our DFT code", "energy_above_hull_meV_per_atom": 4, "magnetic_order": "none"}, "notes_on_the_results": {"notes": ["Charges from +2 to 0 were calculated, in a supercell of 72 atoms whose images lie 11.5 Å apart. There, at one mean-value k-point, away from Γ, VASP relaxed 14 defect structures with PBEsol, and then, with r²SCAN, the best at each charge that the defect held. A relaxation stops, often at its first step in the second functional, once it is predicted to gain under 4 meV more in the first or 8 meV in the second, and that gain is counted. One that runs out of steps may have up to 50 meV left. The size correction (after Kumagai and Oba) uses a static permittivity of 11.7 to 12.3 by axis, from our DFT code's perturbation theory with r²SCAN. That functional gives this crystal a direct gap of only 0.20 eV, so the permittivity is a rough one, from a coarse k-mesh that avoids the points of high symmetry. Of three sites it is on the one that is lowest at a charge of +2, by 0.02 and 0.04 eV in PBEsol. Its other charges were started only there, and on another site its levels may differ. Of the four sites that Cu has, only three were calculated.", "VASP then ran HSE06 on three of the defect's structures and on the perfect cell, with the atoms held. Those are the states that were stable in r²SCAN or might become so, and the hybrid hasn't tested any other charge. The valence-band top is the perfect cell's highest level, moved by r²SCAN's step from its k-point to the true top, and the gap of 1.0 eV is HSE06's by our DFT code.", "As the Fermi level rises through the gap, the defect's charge goes from +2 to +1, then 0. (+2/+1) is shallow: no deeper state of its electron was found, and a hydrogen-like model with a calculated band mass of 0.079 free-electron masses binds it by roughly 0.03 eV. (+1/0) is shallow: no deeper state of its electron was found, and a hydrogen-like model with a calculated band mass of 0.079 free-electron masses binds it by under 0.01 eV. No negative state was found to be stable in the gap.", "Counting from the valence-band top, the study from r²SCAN's energies, in the same gap, has (+2/+1) shallow, about 0.03 eV from the conduction-band bottom by a hydrogen-like model; (+1/0) shallow, under 0.01 eV from the conduction-band bottom by a hydrogen-like model.", "At a charge of +2, it has 4 Se at 2.62 Å, where Cu had 4 Se at 2.43 Å.", "No run was made at a negative charge, since the search stops where PBEsol shows no level of the defect's own for more electrons, so such a state isn't ruled out.", "With so narrow a gap in r²SCAN the bands are far from parabolic, so the band mass is rough, and so is a shallow level's depth. Only the nearest neighbours are listed, so longer bonds may be left out."], "on_the_method": {"known_error": "This sort of defect wasn't checked systematically, but donors' levels deeper than 0.1 eV were 0.3 eV from measured ones on average, and anion vacancies' 0.5 eV."}}, "run_times": {"this_property": ["Our DFT code, r²SCAN single point (24 atoms, 18 k-points): 31 s on 4 vCPUs (AMD EPYC).", "Our DFT code, HSE06 single point, 2 runs (24 atoms, 30 k-points): 5.0 to 5.2 min each on 32 vCPUs (AMD EPYC).", "Our DFT code, HSE06 single point with band energies (24 atoms, 30 k-points, bands at 5 k-points): 8.4 min on 32 vCPUs (AMD EPYC).", "Our DFT code, r²SCAN single point with band energies (24 atoms, 45 k-points, bands at 4 k-points): 22 s on 16 vCPUs (AMD EPYC).", "Our DFT code, r²SCAN DFPT permittivity and Born charges with their ground state (24 atoms, 18 k-points): 20 min on 16 vCPUs (AMD EPYC).", "Our DFT code, r²SCAN DFPT Γ-point phonons with their ground state (24 atoms, 18 k-points): 3.8 min on 16 vCPUs (AMD EPYC).", "pydefect, finite-size charge corrections, 18 runs: 2 to 4 s each on 4 vCPUs (AMD EPYC), summing to 52 s.", "Its runs, timed or not, include those on the perfect crystal, and the semilocal search for the defect's structures."]}}